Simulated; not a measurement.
{"material": "amorphous B₀.₈Ge₀.₂O₁.₆ on 4H-SiC", "family": "amorphous insulators on GaN and silicon carbide", "design": {"channel": "4H-SiC", "host": "B", "guest": "Ge", "share": 0.2, "nitrogen": 0}, "what": "one periodic stack of amorphous B₀.₈Ge₀.₂O₁.₆ and 4H-SiC(0001), with two interfaces", "formula": "B36C120Ge9H24O84Si120", "method": "Quenched from the melt with the learned potential PET-MAD, and partly relaxed in r²SCAN with the channel's inner planes held. The barriers use this stack's line-up, HSE06 edges for the channel, and dielectric-dependent PBE0 edges for the vibrating glass. The channel is two mirrored halves, whose backs are capped with hydrogen and face each other across a gap.", "check_against_measurements": {"summary": "Barriers for holes were compared with 18 photoemission values from three groups, mostly of simple oxides on GaN. A change of insulator within one group's values was 0.63 eV off, against 1.03 eV for predicting no change, but among the metal oxides alone it was hardly better than predicting no change. Barriers for electrons failed the same check (1.6 eV off, no better than no change), and oxynitrides, the interface's own dipole and the other properties are unchecked.", "properties": {"barrier for holes": {"bar": "missed, with an error in a change of 0.63 eV, where 0.5 was allowed and predicting no change gives 1.03", "least_change_taken_as_resolved": "0.65 eV"}}, "failed": {"barrier for electrons": "an error in a change of 1.63 eV, against a bar of 0.50 and 1.60 for predicting no change"}}, "known_limit": "Against 12 measured cases on GaN and SiC, ten of this method's conduction edges were within about 0.8 eV, as often high as low. MgO's was about 3 eV too low, and that of an oxide of Al and Ti 1.5 eV too high. So a change in the barrier for electrons between insulators was no better than predicting none.", "caveats": ["By our own rule, a cell is partly crystallised if its cations' strongest Bragg peak is over half a perfect crystal's. Glassy ones have 0.15 to 0.4 of it, and some lie between.", "The hybrid's gaps of these glasses can miss those of real films by about 2 eV either way. Silica's is 9.9 eV against a measured 8.9 (Afanas'ev and Stesmans, 2000), and MgO's barriers on GaN are 2.3 eV for holes and 0.1 for electrons, against a measured 1.2 and 2.8 (Supardan and colleagues, 2019)."], "quench_ps": 14.1, "partly_crystallised": false, "strongest_bragg_peak_of_the_cations": 0.25, "barriers_ev": {"electrons": 2.976, "holes": 3.331}, "r2scan_gap_at_one_k_point_ev": 3.082, "largest_force_left_ev_angstrom": 0.076, "structure_from_learned_potential": {"lattice_angstrom": [[9.228, 5.328, 0.0], [-9.228, 5.328, 0.0], [0.0, 0.0, 45.94]], "sites_fractional": [["Si", 0.0084, 0.504, 0.5975], ["Si", 0.1609, 0.8319, 0.5947], ["Si", 0.0013, 0.0055, 0.5955], ["Si", 0.1708, 0.3359, 0.5949], ["Si", 0.3296, 0.667, 0.5956], ["Si", 0.335, 0.163, 0.5962], ["Si", 0.4931, 0.4968, 0.5967], ["Si", 0.6668, 0.8345, 0.5982], ["Si", 0.4926, 0.0001, 0.5974], ["Si", 0.67, 0.3371, 0.5965], ["Si", 0.8399, 0.671, 0.5973], ["Si", 0.8323, 0.1675, 0.5977], ["C", 0.1662, 0.6687, 0.5816], ["C", 0.3296, 0.9972, 0.5819], ["C", 0.1708, 0.1686, 0.5825], ["C", 0.3337, 0.5034, 0.5814], ["C", 0.4997, 0.8351, 0.5845], ["C", 0.5003, 0.3332, 0.5833], ["C", 0.6664, 0.6649, 0.5853], ["C", 0.8319, 0.0011, 0.5833], ["C", 0.6643, 0.166, 0.584], ["C", 0.839, 0.503, 0.5839], ["C", 0.9983, 0.837, 0.5816], ["C", 0.0005, 0.3335, 0.5837], ["Si", 0.1663, 0.6667, 0.5412], ["Si", 0.3327, 0.9994, 0.5413], ["Si", 0.1677, 0.1668, 0.5415], ["Si", 0.3335, 0.5008, 0.5411], ["Si", 0.5001, 0.834, 0.5424], ["Si", 0.4999, 0.3332, 0.5419], ["Si", 0.6667, 0.6664, 0.5427], ["Si", 0.8326, 0.0001, 0.542], ["Si", 0.6661, 0.1662, 0.5423], ["Si", 0.8348, 0.5008, 0.5422], ["Si", 0.9995, 0.834, 0.5412], ["Si", 0.9998, 0.3334, 0.5421], ["C", 0.1667, 0.5, 0.5281], ["C", 0.3333, 0.8333, 0.5281], ["C", 0.1667, 1.0, 0.5281], ["C", 0.3333, 0.3333, 0.5281], ["C", 0.5, 0.6667, 0.5281], ["C", 0.5, 0.1667, 0.5281], ["C", 0.6667, 0.5, 0.5281], ["C", 0.8333, 0.8333, 0.5281], ["C", 0.6667, 1.0, 0.5281], ["C", 0.8333, 0.3333, 0.5281], ["C", 0.0, 0.6667, 0.5281], ["C", 0.0, 0.1667, 0.5281], ["Si", 0.1667, 0.5, 0.4869], ["Si", 0.3333, 0.8333, 0.4869], ["Si", 0.1667, 1.0, 0.4869], ["Si", 0.3333, 0.3333, 0.4869], ["Si", 0.5, 0.6667, 0.4869], ["Si", 0.5, 0.1667, 0.4869], ["Si", 0.6667, 0.5, 0.4869], ["Si", 0.8333, 0.8333, 0.4869], ["Si", 0.6667, 1.0, 0.4869], ["Si", 0.8333, 0.3333, 0.4869], ["Si", 0.0, 0.6667, 0.4869], ["Si", 0.0, 0.1667, 0.4869], ["C", 0.1667, 0.6667, 0.4732], ["C", 0.3333, 0.0, 0.4732], ["C", 0.1667, 0.1667, 0.4732], ["C", 0.3333, 0.5, 0.4732], ["C", 0.5, 0.8333, 0.4732], ["C", 0.5, 0.3333, 0.4732], ["C", 0.6667, 0.6667, 0.4732], ["C", 0.8333, 0.0, 0.4732], ["C", 0.6667, 0.1667, 0.4732], ["C", 0.8333, 0.5, 0.4732], ["C", 0.0, 0.8333, 0.4732], ["C", 0.0, 0.3333, 0.4732], ["Si", 0.1667, 0.6667, 0.4321], ["Si", 0.3333, 0.0, 0.4321], ["Si", 0.1667, 0.1667, 0.4321], ["Si", 0.3333, 0.5, 0.4321], ["Si", 0.5, 0.8333, 0.4321], ["Si", 0.5, 0.3333, 0.4321], ["Si", 0.6667, 0.6667, 0.4321], ["Si", 0.8333, 0.0, 0.4321], ["Si", 0.6667, 0.1667, 0.4321], ["Si", 0.8333, 0.5, 0.4321], ["Si", 0.0, 0.8333, 0.4321], ["Si", 0.0, 0.3333, 0.4321], ["C", 1.0, 0.5, 0.4185], ["C", 0.1667, 0.8333, 0.4185], ["C", 0.0, 0.0, 0.4185], ["C", 0.1667, 0.3333, 0.4185], ["C", 0.3333, 0.6667, 0.4185], ["C", 0.3333, 0.1667, 0.4185], ["C", 0.5, 0.5, 0.4185], ["C", 0.6667, 0.8333, 0.4185], ["C", 0.5, 1.0, 0.4185], ["C", 0.6667, 0.3333, 0.4185], ["C", 0.8333, 0.6667, 0.4185], ["C", 0.8333, 0.1667, 0.4185], ["Si", 1.0, 0.5, 0.3773], ["Si", 0.1667, 0.8333, 0.3773], ["Si", 0.0, 0.0, 0.3773], ["Si", 0.1667, 0.3333, 0.3773], ["Si", 0.3333, 0.6667, 0.3773], ["Si", 0.3333, 0.1667, 0.3773], ["Si", 0.5, 0.5, 0.3773], ["Si", 0.6667, 0.8333, 0.3773], ["Si", 0.5, 1.0, 0.3773], ["Si", 0.6667, 0.3333, 0.3773], ["Si", 0.8333, 0.6667, 0.3773], ["Si", 0.8333, 0.1667, 0.3773], ["C", 0.1667, 0.6667, 0.3636], ["C", 0.3333, 0.0, 0.3636], ["C", 0.1667, 0.1667, 0.3636], ["C", 0.3333, 0.5, 0.3636], ["C", 0.5, 0.8333, 0.3636], ["C", 0.5, 0.3333, 0.3636], ["C", 0.6667, 0.6667, 0.3636], ["C", 0.8333, 0.0, 0.3636], ["C", 0.6667, 0.1667, 0.3636], ["C", 0.8333, 0.5, 0.3636], ["C", 0.0, 0.8333, 0.3636], ["C", 0.0, 0.3333, 0.3636], ["H", 0.1667, 0.6667, 0.3403], ["H", 0.3333, 0.0, 0.3403], ["H", 0.1667, 0.1667, 0.3403], ["H", 0.3333, 0.5, 0.3403], ["H", 0.5, 0.8333, 0.3403], ["H", 0.5, 0.3333, 0.3403], ["H", 0.6667, 0.6667, 0.3403], ["H", 0.8333, 0.0, 0.3403], ["H", 0.6667, 0.1667, 0.3403], ["H", 0.8333, 0.5, 0.3403], ["H", 0.0, 0.8333, 0.3403], ["H", 0.0, 0.3333, 0.3403], ["Si", 0.0064, 0.5067, 0.9998], ["Si", 0.1654, 0.8268, 0.999], ["Si", 0.002, 0.002, 0.9993], ["Si", 0.1731, 0.3374, 0.0002], ["Si", 0.3415, 0.6722, 0.0014], ["Si", 0.3341, 0.1658, 0.0006], ["Si", 0.4949, 0.4978, 0.0012], ["Si", 0.6631, 0.8334, 0.0004], ["Si", 0.5017, 0.0029, 0.0009], ["Si", 0.6714, 0.3443, 0.9998], ["Si", 0.8314, 0.6646, 0.0002], ["Si", 0.8331, 0.1703, 0.9988], ["C", 0.172, 0.668, 0.0142], ["C", 0.3306, 0.997, 0.0131], ["C", 0.1677, 0.168, 0.0136], ["C", 0.334, 0.5029, 0.0151], ["C", 0.5028, 0.8386, 0.0152], ["C", 0.5005, 0.3339, 0.0139], ["C", 0.6649, 0.666, 0.0134], ["C", 0.8332, 0.0015, 0.0123], ["C", 0.6681, 0.1731, 0.0128], ["C", 0.8385, 0.5035, 0.0144], ["C", 0.0001, 0.8329, 0.0123], ["C", 0.0027, 0.3356, 0.012], ["Si", 0.1676, 0.667, 0.055], ["Si", 0.3323, 0.9989, 0.0546], ["Si", 0.1667, 0.1668, 0.0548], ["Si", 0.3332, 0.5004, 0.0555], ["Si", 0.5004, 0.8343, 0.0555], ["Si", 0.5002, 0.3333, 0.055], ["Si", 0.6663, 0.6665, 0.0547], ["Si", 0.8332, 0.0004, 0.0542], ["Si", 0.6672, 0.1682, 0.0544], ["Si", 0.8343, 0.5005, 0.055], ["Si", 0.0001, 0.8332, 0.0543], ["Si", 0.0004, 0.3338, 0.0542], ["C", 0.1667, 0.5, 0.0684], ["C", 0.3333, 0.8333, 0.0684], ["C", 0.1667, 1.0, 0.0684], ["C", 0.3333, 0.3333, 0.0684], ["C", 0.5, 0.6667, 0.0684], ["C", 0.5, 0.1667, 0.0684], ["C", 0.6667, 0.5, 0.0684], ["C", 0.8333, 0.8333, 0.0684], ["C", 0.6667, 1.0, 0.0684], ["C", 0.8333, 0.3333, 0.0684], ["C", 0.0, 0.6667, 0.0684], ["C", 0.0, 0.1667, 0.0684], ["Si", 0.1667, 0.5, 0.1096], ["Si", 0.3333, 0.8333, 0.1096], ["Si", 0.1667, 1.0, 0.1096], ["Si", 0.3333, 0.3333, 0.1096], ["Si", 0.5, 0.6667, 0.1096], ["Si", 0.5, 0.1667, 0.1096], ["Si", 0.6667, 0.5, 0.1096], ["Si", 0.8333, 0.8333, 0.1096], ["Si", 0.6667, 1.0, 0.1096], ["Si", 0.8333, 0.3333, 0.1096], ["Si", 0.0, 0.6667, 0.1096], ["Si", 0.0, 0.1667, 0.1096], ["C", 0.1667, 0.6667, 0.1233], ["C", 0.3333, 0.0, 0.1233], ["C", 0.1667, 0.1667, 0.1233], ["C", 0.3333, 0.5, 0.1233], ["C", 0.5, 0.8333, 0.1233], ["C", 0.5, 0.3333, 0.1233], ["C", 0.6667, 0.6667, 0.1233], ["C", 0.8333, 0.0, 0.1233], ["C", 0.6667, 0.1667, 0.1233], ["C", 0.8333, 0.5, 0.1233], ["C", 0.0, 0.8333, 0.1233], ["C", 0.0, 0.3333, 0.1233], ["Si", 0.1667, 0.6667, 0.1644], ["Si", 0.3333, 0.0, 0.1644], ["Si", 0.1667, 0.1667, 0.1644], ["Si", 0.3333, 0.5, 0.1644], ["Si", 0.5, 0.8333, 0.1644], ["Si", 0.5, 0.3333, 0.1644], ["Si", 0.6667, 0.6667, 0.1644], ["Si", 0.8333, 0.0, 0.1644], ["Si", 0.6667, 0.1667, 0.1644], ["Si", 0.8333, 0.5, 0.1644], ["Si", 0.0, 0.8333, 0.1644], ["Si", 0.0, 0.3333, 0.1644], ["C", 1.0, 0.5, 0.178], ["C", 0.1667, 0.8333, 0.178], ["C", 0.0, 0.0, 0.178], ["C", 0.1667, 0.3333, 0.178], ["C", 0.3333, 0.6667, 0.178], ["C", 0.3333, 0.1667, 0.178], ["C", 0.5, 0.5, 0.178], ["C", 0.6667, 0.8333, 0.178], ["C", 0.5, 1.0, 0.178], ["C", 0.6667, 0.3333, 0.178], ["C", 0.8333, 0.6667, 0.178], ["C", 0.8333, 0.1667, 0.178], ["Si", 1.0, 0.5, 0.2192], ["Si", 0.1667, 0.8333, 0.2192], ["Si", 0.0, 0.0, 0.2192], ["Si", 0.1667, 0.3333, 0.2192], ["Si", 0.3333, 0.6667, 0.2192], ["Si", 0.3333, 0.1667, 0.2192], ["Si", 0.5, 0.5, 0.2192], ["Si", 0.6667, 0.8333, 0.2192], ["Si", 0.5, 1.0, 0.2192], ["Si", 0.6667, 0.3333, 0.2192], ["Si", 0.8333, 0.6667, 0.2192], ["Si", 0.8333, 0.1667, 0.2192], ["C", 0.1667, 0.6667, 0.233], ["C", 0.3333, 0.0, 0.233], ["C", 0.1667, 0.1667, 0.233], ["C", 0.3333, 0.5, 0.233], ["C", 0.5, 0.8333, 0.233], ["C", 0.5, 0.3333, 0.233], ["C", 0.6667, 0.6667, 0.233], ["C", 0.8333, 0.0, 0.233], ["C", 0.6667, 0.1667, 0.233], ["C", 0.8333, 0.5, 0.233], ["C", 0.0, 0.8333, 0.233], ["C", 0.0, 0.3333, 0.233], ["H", 0.1667, 0.6667, 0.2562], ["H", 0.3333, 0.0, 0.2562], ["H", 0.1667, 0.1667, 0.2562], ["H", 0.3333, 0.5, 0.2562], ["H", 0.5, 0.8333, 0.2562], ["H", 0.5, 0.3333, 0.2562], ["H", 0.6667, 0.6667, 0.2562], ["H", 0.8333, 0.0, 0.2562], ["H", 0.6667, 0.1667, 0.2562], ["H", 0.8333, 0.5, 0.2562], ["H", 0.0, 0.8333, 0.2562], ["H", 0.0, 0.3333, 0.2562], ["B", 0.1653, 0.6149, 0.7029], ["O", 0.0863, 0.6835, 0.7054], ["B", 0.2046, 0.5753, 0.8333], ["O", 0.1833, 0.8639, 0.7797], ["O", 0.183, 0.9684, 0.8237], ["B", 0.3394, 0.0971, 0.7005], ["O", 0.8419, 0.696, 0.7231], ["B", 0.4808, 0.1596, 0.8598], ["O", 0.5484, 0.4836, 0.7176], ["O", 0.3402, 0.165, 0.9654], ["O", 0.8645, 0.0796, 0.8773], ["Ge", 0.1776, 0.1382, 0.7402], ["O", 0.7056, 0.9641, 0.6786], ["O", 0.8337, 0.1791, 0.9636], ["O", 0.5391, 0.5596, 0.8883], ["B", 0.2034, 0.0654, 0.8471], ["O", 0.717, 0.7501, 0.7928], ["O", 0.9942, 0.3537, 0.7388], ["O", 0.6662, 0.8414, 0.6333], ["O", 0.1671, 0.6575, 0.8165], ["O", 0.1774, 0.0417, 0.9269], ["O", 0.4068, 0.0604, 0.7973], ["B", 0.909, 0.3387, 0.7155], ["O", 0.1668, 0.4552, 0.7744], ["B", 0.5264, 0.0788, 0.9406], ["O", 0.2696, 0.2301, 0.7719], ["O", 0.1974, 0.5859, 0.6759], ["O", 0.5245, 0.283, 0.8458], ["B", 0.1998, 0.2617, 0.6886], ["O", 0.9046, 0.997, 0.7984], ["B", 0.6509, 0.3228, 0.66], ["Ge", 0.7691, 0.1434, 0.6685], ["B", 0.0991, 0.6625, 0.9486], ["O", 0.8768, 0.6966, 0.6326], ["O", 0.3414, 0.144, 0.6321], ["O", 0.9, 0.2439, 0.6944], ["B", 0.5023, 0.7361, 0.9514], ["O", 0.4671, 0.4839, 0.9657], ["O", 0.1935, 0.3448, 0.6302], ["B", 0.1278, 0.4627, 0.7465], ["O", 0.5386, 0.075, 0.8688], ["O", 0.1094, 0.6496, 0.9195], ["O", 0.8341, 0.8094, 0.8973], ["O", 0.42, 0.5842, 0.7762], ["B", 0.0091, 0.7958, 0.644], ["Ge", 0.5794, 0.7442, 0.7715], ["O", 0.6168, 0.4108, 0.675], ["O", 0.409, 0.0689, 0.9264], ["O", 0.4542, 0.373, 0.8058], ["O", 0.7994, 0.8425, 0.8393], ["O", 0.342, 0.4513, 0.9218], ["O", 0.6838, 0.352, 0.6314], ["O", 0.8142, 0.6424, 0.9647], ["O", 0.0442, 0.5208, 0.6331], ["O", 0.6268, 0.1344, 0.7691], ["B", 0.2913, 0.5219, 0.7903], ["O", 0.5046, 0.0006, 0.9656], ["O", 0.1566, 0.7951, 0.9633], ["O", 0.3475, 0.0269, 0.676], ["O", 0.5075, 0.7059, 0.9228], ["B", 0.6604, 0.0274, 0.7708], ["O", 0.5086, 0.2656, 0.7666], ["O", 0.2747, 0.214, 0.839], ["B", 0.8086, 0.8654, 0.8102], ["O", 0.0223, 0.5342, 0.9643], ["B", 0.2596, 0.9695, 0.8003], ["B", 0.4619, 0.5724, 0.9104], ["Ge", 0.1558, 0.6864, 0.883], ["O", 0.6469, 0.2059, 0.673], ["O", 0.6333, 0.8173, 0.9652], ["B", 0.6803, 0.8435, 0.663], ["O", 0.2105, 0.5726, 0.7273], ["Ge", 0.6724, 0.6673, 0.712], ["O", 0.1783, 0.5586, 0.8631], ["O", 0.029, 0.7162, 0.8656], ["O", 0.3127, 0.3725, 0.6738], ["O", 0.8946, 0.249, 0.9142], ["O", 0.9141, 0.658, 0.8181], ["O", 0.9974, 0.0364, 0.7499], ["O", 0.0064, 0.0052, 0.9642], ["O", 0.0215, 0.8824, 0.6673], ["O", 0.6831, 0.3806, 0.9645], ["O", 0.0021, 0.104, 0.9187], ["B", 0.3832, 0.0562, 0.6473], ["O", 0.0067, 0.0252, 0.6305], ["B", 0.3944, 0.9734, 0.875], ["Ge", 0.904, 0.9416, 0.869], ["O", 0.3334, 0.836, 0.8829], ["B", 0.4138, 0.293, 0.8308], ["B", 0.7951, 0.1975, 0.9361], ["O", 0.9715, 0.5873, 0.7643], ["B", 0.0616, 0.0515, 0.9369], ["O", 0.1025, 0.1309, 0.6766], ["B", 0.9007, 0.0327, 0.7695], ["B", 0.1788, 0.5889, 0.6468], ["B", 0.3229, 0.3981, 0.6448], ["B", 0.9086, 0.6466, 0.8477], ["O", 0.6568, 0.1566, 0.9282], ["O", 0.6693, 0.7247, 0.6765], ["O", 0.3697, 0.6824, 0.9657], ["O", 0.1377, 0.8246, 0.6305], ["B", 0.5123, 0.1485, 0.7773], ["O", 0.0872, 0.0194, 0.866], ["O", 0.2283, 0.0277, 0.7203], ["Ge", 0.0569, 0.6957, 0.7945], ["O", 0.7746, 0.5694, 0.86], ["O", 0.3064, 0.6557, 0.631], ["O", 0.4565, 0.4743, 0.6318], ["Ge", 0.9321, 0.601, 0.7279], ["B", 0.4105, 0.2938, 0.7806], ["B", 0.0478, 0.0164, 0.6585], ["O", 0.5594, 0.8932, 0.7808], ["O", 0.4379, 0.2367, 0.7071], ["B", 0.3347, 0.4272, 0.9508], ["O", 0.3322, 0.061, 0.8674], ["O", 0.6219, 0.7643, 0.7346], ["B", 0.9233, 0.1475, 0.9029], ["O", 0.2035, 0.35, 0.9647], ["O", 0.1995, 0.2806, 0.7177], ["O", 0.8437, 0.4223, 0.7133], ["O", 0.2801, 0.5188, 0.8204], ["O", 0.4623, 0.0033, 0.6329], ["B", 0.7415, 0.5125, 0.9496], ["Ge", 0.7257, 0.6226, 0.8918], ["B", 0.5339, 0.3758, 0.6996], ["O", 0.7937, 0.0585, 0.7606], ["O", 0.8376, 0.1745, 0.633], ["O", 0.7297, 0.513, 0.9204], ["B", 0.3055, 0.0871, 0.9398]]}, "structure_after_r2scan": {"lattice_angstrom": [[9.228, 5.328, 0.0], [-9.228, 5.328, 0.0], [0.0, 0.0, 45.94]], "sites_fractional": [["Si", 0.0068, 0.5018, 0.5973], ["Si", 0.1603, 0.8299, 0.5945], ["Si", 0.9997, 0.0032, 0.5954], ["Si", 0.1695, 0.3339, 0.5952], ["Si", 0.3284, 0.6651, 0.5957], ["Si", 0.3342, 0.1611, 0.5961], ["Si", 0.492, 0.4948, 0.5969], ["Si", 0.6653, 0.8321, 0.598], ["Si", 0.4922, 0.9983, 0.597], ["Si", 0.6692, 0.3356, 0.5965], ["Si", 0.8384, 0.6687, 0.5971], ["Si", 0.831, 0.1652, 0.5975], ["C", 0.1654, 0.667, 0.5815], ["C", 0.3288, 0.9955, 0.5817], ["C", 0.1695, 0.1669, 0.5827], ["C", 0.3327, 0.5017, 0.5815], ["C", 0.4987, 0.8332, 0.5844], ["C", 0.4998, 0.3319, 0.5834], ["C", 0.6652, 0.6633, 0.5853], ["C", 0.8305, 0.999, 0.5833], ["C", 0.6638, 0.1649, 0.5839], ["C", 0.8376, 0.5012, 0.5838], ["C", 0.9975, 0.8354, 0.5816], ["C", 0.9994, 0.3314, 0.5837], ["Si", 0.1662, 0.6665, 0.5412], ["Si", 0.3324, 0.999, 0.5412], ["Si", 0.1676, 0.1666, 0.5416], ["Si", 0.3333, 0.5005, 0.5413], ["Si", 0.4998, 0.8335, 0.5423], ["Si", 0.4998, 0.333, 0.542], ["Si", 0.6664, 0.6659, 0.5427], ["Si", 0.8324, 0.9996, 0.542], ["Si", 0.666, 0.166, 0.5423], ["Si", 0.8347, 0.5005, 0.5422], ["Si", 0.9994, 0.8337, 0.5412], ["Si", 0.9997, 0.333, 0.5421], ["C", 0.1667, 0.5, 0.5281], ["C", 0.3333, 0.8333, 0.5281], ["C", 0.1667, 1.0, 0.5281], ["C", 0.3333, 0.3333, 0.5281], ["C", 0.5, 0.6667, 0.5281], ["C", 0.5, 0.1667, 0.5281], ["C", 0.6667, 0.5, 0.5281], ["C", 0.8333, 0.8333, 0.5281], ["C", 0.6667, 1.0, 0.5281], ["C", 0.8333, 0.3333, 0.5281], ["C", 0.0, 0.6667, 0.5281], ["C", 0.0, 0.1667, 0.5281], ["Si", 0.1667, 0.5, 0.4869], ["Si", 0.3333, 0.8333, 0.4869], ["Si", 0.1667, 1.0, 0.4869], ["Si", 0.3333, 0.3333, 0.4869], ["Si", 0.5, 0.6667, 0.4869], ["Si", 0.5, 0.1667, 0.4869], ["Si", 0.6667, 0.5, 0.4869], ["Si", 0.8333, 0.8333, 0.4869], ["Si", 0.6667, 1.0, 0.4869], ["Si", 0.8333, 0.3333, 0.4869], ["Si", 0.0, 0.6667, 0.4869], ["Si", 0.0, 0.1667, 0.4869], ["C", 0.1667, 0.6667, 0.4732], ["C", 0.3333, 0.0, 0.4732], ["C", 0.1667, 0.1667, 0.4732], ["C", 0.3333, 0.5, 0.4732], ["C", 0.5, 0.8333, 0.4732], ["C", 0.5, 0.3333, 0.4732], ["C", 0.6667, 0.6667, 0.4732], ["C", 0.8333, 0.0, 0.4732], ["C", 0.6667, 0.1667, 0.4732], ["C", 0.8333, 0.5, 0.4732], ["C", 0.0, 0.8333, 0.4732], ["C", 0.0, 0.3333, 0.4732], ["Si", 0.1667, 0.6667, 0.4321], ["Si", 0.3333, 0.0, 0.4321], ["Si", 0.1667, 0.1667, 0.4321], ["Si", 0.3333, 0.5, 0.4321], ["Si", 0.5, 0.8333, 0.4321], ["Si", 0.5, 0.3333, 0.4321], ["Si", 0.6667, 0.6667, 0.4321], ["Si", 0.8333, 0.0, 0.4321], ["Si", 0.6667, 0.1667, 0.4321], ["Si", 0.8333, 0.5, 0.4321], ["Si", 0.0, 0.8333, 0.4321], ["Si", 0.0, 0.3333, 0.4321], ["C", 1.0, 0.5, 0.4185], ["C", 0.1667, 0.8333, 0.4185], ["C", 0.0, 0.0, 0.4185], ["C", 0.1667, 0.3333, 0.4185], ["C", 0.3333, 0.6667, 0.4185], ["C", 0.3333, 0.1667, 0.4185], ["C", 0.5, 0.5, 0.4185], ["C", 0.6667, 0.8333, 0.4185], ["C", 0.5, 1.0, 0.4185], ["C", 0.6667, 0.3333, 0.4185], ["C", 0.8333, 0.6667, 0.4185], ["C", 0.8333, 0.1667, 0.4185], ["Si", 1.0, 0.5, 0.3773], ["Si", 0.1667, 0.8333, 0.3773], ["Si", 0.0, 0.0, 0.3773], ["Si", 0.1667, 0.3333, 0.3773], ["Si", 0.3333, 0.6667, 0.3773], ["Si", 0.3333, 0.1667, 0.3773], ["Si", 0.5, 0.5, 0.3773], ["Si", 0.6667, 0.8333, 0.3773], ["Si", 0.5, 1.0, 0.3773], ["Si", 0.6667, 0.3333, 0.3773], ["Si", 0.8333, 0.6667, 0.3773], ["Si", 0.8333, 0.1667, 0.3773], ["C", 0.1667, 0.6667, 0.3636], ["C", 0.3333, 0.0, 0.3636], ["C", 0.1667, 0.1667, 0.3636], ["C", 0.3333, 0.5, 0.3636], ["C", 0.5, 0.8333, 0.3636], ["C", 0.5, 0.3333, 0.3636], ["C", 0.6667, 0.6667, 0.3636], ["C", 0.8333, 0.0, 0.3636], ["C", 0.6667, 0.1667, 0.3636], ["C", 0.8333, 0.5, 0.3636], ["C", 0.0, 0.8333, 0.3636], ["C", 0.0, 0.3333, 0.3636], ["H", 0.1667, 0.6667, 0.3403], ["H", 0.3333, 0.0, 0.3403], ["H", 0.1667, 0.1667, 0.3403], ["H", 0.3333, 0.5, 0.3403], ["H", 0.5, 0.8333, 0.3403], ["H", 0.5, 0.3333, 0.3403], ["H", 0.6667, 0.6667, 0.3403], ["H", 0.8333, 0.0, 0.3403], ["H", 0.6667, 0.1667, 0.3403], ["H", 0.8333, 0.5, 0.3403], ["H", 0.0, 0.8333, 0.3403], ["H", 0.0, 0.3333, 0.3403], ["Si", 0.0053, 0.5051, 0.9998], ["Si", 0.1646, 0.8254, 0.9989], ["Si", 0.0017, 0.9998, 0.9993], ["Si", 0.1716, 0.3352, 0.0003], ["Si", 0.3404, 0.6704, 0.0014], ["Si", 0.3337, 0.1646, 0.0007], ["Si", 0.4939, 0.496, 0.0012], ["Si", 0.6625, 0.8319, 0.0003], ["Si", 0.5007, 0.0011, 0.0009], ["Si", 0.6703, 0.3414, 0.0002], ["Si", 0.8297, 0.6622, 1.0], ["Si", 0.8327, 0.169, 0.9987], ["C", 0.1713, 0.6667, 0.0141], ["C", 0.3302, 0.9959, 0.0131], ["C", 0.1671, 0.1662, 0.0136], ["C", 0.333, 0.5014, 0.0151], ["C", 0.5021, 0.8373, 0.0151], ["C", 0.4998, 0.3325, 0.0139], ["C", 0.6642, 0.6648, 0.0132], ["C", 0.833, 0.0003, 0.012], ["C", 0.6675, 0.1709, 0.0129], ["C", 0.8377, 0.5018, 0.0144], ["C", 0.9989, 0.8308, 0.0123], ["C", 0.0017, 0.3343, 0.012], ["Si", 0.1677, 0.6667, 0.0549], ["Si", 0.332, 0.9985, 0.0545], ["Si", 0.1666, 0.1665, 0.0547], ["Si", 0.333, 0.5002, 0.0554], ["Si", 0.5002, 0.834, 0.0554], ["Si", 0.5, 0.3331, 0.0549], ["Si", 0.666, 0.6661, 0.0546], ["Si", 0.833, 0.0, 0.0541], ["Si", 0.667, 0.1678, 0.0544], ["Si", 0.8343, 0.5002, 0.055], ["Si", 0.9998, 0.8326, 0.0542], ["Si", 0.0003, 0.3337, 0.0541], ["C", 0.1667, 0.5, 0.0684], ["C", 0.3333, 0.8333, 0.0684], ["C", 0.1667, 1.0, 0.0684], ["C", 0.3333, 0.3333, 0.0684], ["C", 0.5, 0.6667, 0.0684], ["C", 0.5, 0.1667, 0.0684], ["C", 0.6667, 0.5, 0.0684], ["C", 0.8333, 0.8333, 0.0684], ["C", 0.6667, 1.0, 0.0684], ["C", 0.8333, 0.3333, 0.0684], ["C", 0.0, 0.6667, 0.0684], ["C", 0.0, 0.1667, 0.0684], ["Si", 0.1667, 0.5, 0.1096], ["Si", 0.3333, 0.8333, 0.1096], ["Si", 0.1667, 1.0, 0.1096], ["Si", 0.3333, 0.3333, 0.1096], ["Si", 0.5, 0.6667, 0.1096], ["Si", 0.5, 0.1667, 0.1096], ["Si", 0.6667, 0.5, 0.1096], ["Si", 0.8333, 0.8333, 0.1096], ["Si", 0.6667, 1.0, 0.1096], ["Si", 0.8333, 0.3333, 0.1096], ["Si", 0.0, 0.6667, 0.1096], ["Si", 0.0, 0.1667, 0.1096], ["C", 0.1667, 0.6667, 0.1233], ["C", 0.3333, 0.0, 0.1233], ["C", 0.1667, 0.1667, 0.1233], ["C", 0.3333, 0.5, 0.1233], ["C", 0.5, 0.8333, 0.1233], ["C", 0.5, 0.3333, 0.1233], ["C", 0.6667, 0.6667, 0.1233], ["C", 0.8333, 0.0, 0.1233], ["C", 0.6667, 0.1667, 0.1233], ["C", 0.8333, 0.5, 0.1233], ["C", 0.0, 0.8333, 0.1233], ["C", 0.0, 0.3333, 0.1233], ["Si", 0.1667, 0.6667, 0.1644], ["Si", 0.3333, 0.0, 0.1644], ["Si", 0.1667, 0.1667, 0.1644], ["Si", 0.3333, 0.5, 0.1644], ["Si", 0.5, 0.8333, 0.1644], ["Si", 0.5, 0.3333, 0.1644], ["Si", 0.6667, 0.6667, 0.1644], ["Si", 0.8333, 0.0, 0.1644], ["Si", 0.6667, 0.1667, 0.1644], ["Si", 0.8333, 0.5, 0.1644], ["Si", 0.0, 0.8333, 0.1644], ["Si", 0.0, 0.3333, 0.1644], ["C", 1.0, 0.5, 0.178], ["C", 0.1667, 0.8333, 0.178], ["C", 0.0, 0.0, 0.178], ["C", 0.1667, 0.3333, 0.178], ["C", 0.3333, 0.6667, 0.178], ["C", 0.3333, 0.1667, 0.178], ["C", 0.5, 0.5, 0.178], ["C", 0.6667, 0.8333, 0.178], ["C", 0.5, 1.0, 0.178], ["C", 0.6667, 0.3333, 0.178], ["C", 0.8333, 0.6667, 0.178], ["C", 0.8333, 0.1667, 0.178], ["Si", 1.0, 0.5, 0.2192], ["Si", 0.1667, 0.8333, 0.2192], ["Si", 0.0, 0.0, 0.2192], ["Si", 0.1667, 0.3333, 0.2192], ["Si", 0.3333, 0.6667, 0.2192], ["Si", 0.3333, 0.1667, 0.2192], ["Si", 0.5, 0.5, 0.2192], ["Si", 0.6667, 0.8333, 0.2192], ["Si", 0.5, 1.0, 0.2192], ["Si", 0.6667, 0.3333, 0.2192], ["Si", 0.8333, 0.6667, 0.2192], ["Si", 0.8333, 0.1667, 0.2192], ["C", 0.1667, 0.6667, 0.233], ["C", 0.3333, 0.0, 0.233], ["C", 0.1667, 0.1667, 0.233], ["C", 0.3333, 0.5, 0.233], ["C", 0.5, 0.8333, 0.233], ["C", 0.5, 0.3333, 0.233], ["C", 0.6667, 0.6667, 0.233], ["C", 0.8333, 0.0, 0.233], ["C", 0.6667, 0.1667, 0.233], ["C", 0.8333, 0.5, 0.233], ["C", 0.0, 0.8333, 0.233], ["C", 0.0, 0.3333, 0.233], ["H", 0.1667, 0.6667, 0.2562], ["H", 0.3333, 0.0, 0.2562], ["H", 0.1667, 0.1667, 0.2562], ["H", 0.3333, 0.5, 0.2562], ["H", 0.5, 0.8333, 0.2562], ["H", 0.5, 0.3333, 0.2562], ["H", 0.6667, 0.6667, 0.2562], ["H", 0.8333, 0.0, 0.2562], ["H", 0.6667, 0.1667, 0.2562], ["H", 0.8333, 0.5, 0.2562], ["H", 0.0, 0.8333, 0.2562], ["H", 0.0, 0.3333, 0.2562], ["B", 0.1554, 0.5949, 0.7029], ["O", 0.0813, 0.6685, 0.7058], ["B", 0.2042, 0.5646, 0.8327], ["O", 0.18, 0.8484, 0.7807], ["O", 0.1797, 0.9439, 0.8261], ["B", 0.3331, 0.0865, 0.6998], ["O", 0.8392, 0.6853, 0.72], ["B", 0.473, 0.1591, 0.8611], ["O", 0.5431, 0.4734, 0.7179], ["O", 0.3419, 0.1647, 0.9654], ["O", 0.8556, 0.0649, 0.8766], ["Ge", 0.1661, 0.1213, 0.7392], ["O", 0.6954, 0.9555, 0.6782], ["O", 0.8342, 0.1787, 0.9634], ["O", 0.535, 0.5505, 0.8888], ["B", 0.1959, 0.0488, 0.8474], ["O", 0.6847, 0.7115, 0.7961], ["O", 0.972, 0.3307, 0.7399], ["O", 0.6626, 0.8345, 0.6331], ["O", 0.1495, 0.6334, 0.8166], ["O", 0.1803, 0.0489, 0.9263], ["O", 0.402, 0.0431, 0.7994], ["B", 0.8943, 0.3218, 0.7157], ["O", 0.1501, 0.4289, 0.7746], ["B", 0.5252, 0.0748, 0.9406], ["O", 0.2586, 0.2089, 0.7709], ["O", 0.1931, 0.5742, 0.6757], ["O", 0.5133, 0.2801, 0.8465], ["B", 0.1963, 0.2553, 0.6886], ["O", 0.9011, 0.9434, 0.7964], ["B", 0.6467, 0.3172, 0.6597], ["Ge", 0.7618, 0.135, 0.6678], ["B", 0.1027, 0.6607, 0.9486], ["O", 0.8759, 0.6922, 0.6324], ["O", 0.3409, 0.1403, 0.632], ["O", 0.8914, 0.2321, 0.6941], ["B", 0.5012, 0.7333, 0.9513], ["O", 0.465, 0.4813, 0.9656], ["O", 0.1916, 0.3436, 0.6305], ["B", 0.1088, 0.435, 0.7467], ["O", 0.5339, 0.077, 0.8696], ["O", 0.1213, 0.6476, 0.9197], ["O", 0.8304, 0.7956, 0.8975], ["O", 0.4014, 0.5593, 0.7721], ["B", 0.008, 0.7911, 0.6438], ["Ge", 0.564, 0.7185, 0.7719], ["O", 0.6088, 0.4018, 0.6749], ["O", 0.4087, 0.068, 0.9263], ["O", 0.4441, 0.3543, 0.8041], ["O", 0.7848, 0.823, 0.8404], ["O", 0.338, 0.4488, 0.9221], ["O", 0.6847, 0.3512, 0.6314], ["O", 0.8104, 0.6361, 0.9645], ["O", 0.0417, 0.5171, 0.6329], ["O", 0.6211, 0.1134, 0.7716], ["B", 0.2796, 0.5016, 0.7887], ["O", 0.502, 0.9971, 0.9656], ["O", 0.1569, 0.7937, 0.9631], ["O", 0.3448, 0.0196, 0.6753], ["O", 0.5063, 0.7024, 0.9226], ["B", 0.6507, 0.0032, 0.7732], ["O", 0.495, 0.2373, 0.7662], ["O", 0.2612, 0.1933, 0.8366], ["B", 0.7924, 0.8276, 0.8109], ["O", 0.0221, 0.5327, 0.9643], ["B", 0.2556, 0.95, 0.8021], ["B", 0.4592, 0.5678, 0.9106], ["Ge", 0.1579, 0.6776, 0.8827], ["O", 0.6414, 0.1991, 0.6724], ["O", 0.6323, 0.8151, 0.965], ["B", 0.6717, 0.835, 0.6629], ["O", 0.1911, 0.542, 0.7269], ["Ge", 0.667, 0.6567, 0.7116], ["O", 0.1904, 0.5559, 0.8629], ["O", 0.0208, 0.6945, 0.8668], ["O", 0.3107, 0.3665, 0.6741], ["O", 0.8917, 0.2386, 0.9134], ["O", 0.9083, 0.6516, 0.8188], ["O", 0.9856, 0.0178, 0.7481], ["O", 0.0094, 0.9987, 0.9643], ["O", 0.0195, 0.8776, 0.6671], ["O", 0.6816, 0.3739, 0.9648], ["O", 0.9842, 0.0813, 0.9187], ["B", 0.3816, 0.0509, 0.6468], ["O", 0.0019, 0.0188, 0.6305], ["B", 0.3902, 0.9722, 0.8755], ["Ge", 0.8947, 0.926, 0.8691], ["O", 0.3312, 0.8333, 0.8815], ["B", 0.4015, 0.2792, 0.8297], ["B", 0.7943, 0.1914, 0.9358], ["O", 0.9575, 0.5765, 0.7643], ["B", 0.0585, 0.0453, 0.9368], ["O", 0.1008, 0.1265, 0.6759], ["B", 0.8921, 0.9994, 0.77], ["B", 0.176, 0.5825, 0.6466], ["B", 0.3208, 0.3946, 0.6451], ["B", 0.9025, 0.6317, 0.8483], ["O", 0.6555, 0.1493, 0.9279], ["O", 0.658, 0.7154, 0.6766], ["O", 0.3686, 0.6798, 0.9656], ["O", 0.1369, 0.8216, 0.6303], ["B", 0.5047, 0.1267, 0.7786], ["O", 0.0778, 0.0051, 0.8659], ["O", 0.2197, 0.0146, 0.719], ["Ge", 0.0468, 0.681, 0.7947], ["O", 0.7677, 0.5544, 0.8603], ["O", 0.3041, 0.6526, 0.631], ["O", 0.4539, 0.4699, 0.6319], ["Ge", 0.9243, 0.5877, 0.7274], ["B", 0.399, 0.2707, 0.7795], ["B", 0.0448, 0.0106, 0.6582], ["O", 0.5428, 0.8671, 0.7808], ["O", 0.4289, 0.2266, 0.7069], ["B", 0.3319, 0.4243, 0.951], ["O", 0.3249, 0.0586, 0.8691], ["O", 0.6271, 0.7545, 0.7362], ["B", 0.9138, 0.1321, 0.9023], ["O", 0.2009, 0.3465, 0.9649], ["O", 0.1901, 0.2684, 0.7178], ["O", 0.8331, 0.4089, 0.7131], ["O", 0.2819, 0.5129, 0.8187], ["O", 0.4618, 0.9995, 0.6324], ["B", 0.7392, 0.5053, 0.9498], ["Ge", 0.7202, 0.6093, 0.8919], ["B", 0.5264, 0.3655, 0.6996], ["O", 0.7867, 0.0342, 0.7654], ["O", 0.835, 0.1695, 0.6329], ["O", 0.7257, 0.502, 0.9206], ["B", 0.3066, 0.0893, 0.9397]]}, "definitions": "The barrier for holes is the channel's valence edge less the insulator's, and that for electrons is the insulator's conduction edge less the channel's. By our own rule, the glass's valence edge passes over one filled level for every 20 anions, which in oxides usually puts it 0.2 to 0.7 eV under the highest, and with nitrogen can put it further. Its conduction edge passes over up to as many empty levels that are spread over fewer than ten atoms.", "run_times": ["r²SCAN and HSE06 on the channel's crystal (8 atoms): 8 s on 16 vCPUs (Intel Xeon).", "melt, quench and vibrations of the glass with PET-MAD, 6 runs (130 atoms): 2,185 to 4,788 s each on 4 vCPUs (AMD EPYC, Intel Xeon).", "r²SCAN relaxation of the glass in the DFT code, 6 runs (130 atoms): 280 to 979 s each on 16 vCPUs (AMD EPYC, Intel Xeon).", "levels of the glass in the DFT code, once with HSE06 and twice with dielectric-dependent PBE0, 6 runs (130 atoms): 328 to 1,250 s each on 16 vCPUs (AMD EPYC, Intel Xeon).", "melt and quench of the insulator on the channel with PET-MAD, 10 runs (297 atoms): 1,166 to 2,501 s each on 16 vCPUs (AMD EPYC, Intel Xeon).", "r²SCAN relaxation of the stack in the DFT code, 10 runs (393 atoms): 218 to 578 s each on 16 vCPUs (AMD EPYC, Intel Xeon)."]}